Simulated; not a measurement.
{"formula": "Rb2InSb2", "space_group": "C2/m", "property": "Bader charges", "method": {"name": "r²SCAN+rVV10, with Bader's analysis of the density", "program": "our DFT code", "known_error": "In our tests on over 100 crystals, our DFT code's and VASP's mean charges of an element differed by 0.01 e in the median, and by about 0.3 e at most, in perchlorates, where our DFT code's match a calculation with all the electrons."}, "notes": ["A Bader charge is not an oxidation state: in a salt it's usually smaller, and in an alloy it also counts how the atoms share the space.", "Our own script averages the atoms' charges, and gives any maximum of the density on a bond between two like atoms of a non-metal or metalloid to those atoms.", "Electrons between the atoms, as in an electride, count as an atom's unless the density has a maximum there.", "The values leave out spin–orbit coupling."], "values": {"mean_charges_e": {"Rb": 0.73, "In": 0.32, "Sb": -0.89}, "mean_basin_volumes_Å3": {"Rb": 30.2, "In": 29.0, "Sb": 47.8}}, "structure": {"cell": {"a": 14.138, "b": 5.036, "c": 11.996, "beta": 119.12}, "sites": [["Rb", "4i", 0.0096, 0, 0.1632], ["Rb", "4i", 0.18, 0, 0.5921], ["In", "4i", 0.3024, 0, 0.1472], ["Sb", "4i", 0.3282, 0, 0.9208], ["Sb", "4i", 0.49, 0, 0.6153]], "relaxed_in": "r²SCAN+rVV10", "starting_structure": "a calculated one from the Alexandria database"}, "ground_state": {"method": "r²SCAN+rVV10", "program": "our DFT code", "energy_above_hull_meV_per_atom": 45, "magnetic_order": "none"}, "run_times": {"this_property": ["Our DFT code, r²SCAN+rVV10 single point with Bader charges (10 atoms, 240 k-points): 25 s on 16 vCPUs (Intel Xeon)."]}}